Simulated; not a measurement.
{"material": "amorphous SiO₂/largely crystalline HfO₂ with an oxide layer of 75% Ta and 25% Mg", "family": "dipole layers between amorphous silica and largely crystalline hafnia", "design": {"dopant": "Mg", "codopant": "Ta", "share": 75}, "added_cations_1e14_per_cm2": {"Mg": 1.81, "Ta": 5.44}, "method": "Learned potentials made this structure. NEP89 quenched the two films, and PET-MAD relaxed them, and then, with every mass set to 25 u, melted the middle of the stack at 5000 K, held it at 3200 K for 4.5 ps, cooled it to 1400 K in 9 ps and then to 100 K, and relaxed it. r²SCAN at 500 eV (PAW, Γ point, dipole correction) then relaxed it for up to 12 steps, towards 0.12 eV/Å. Atoms tagged 0 stayed where the potentials put them, and those tagged 2 moved as one body. The undoped stacks' and crystalline oxides' values were calculated beforehand in the DFT code, with the same PAW files. A threshold shift is the vacuum step of a blank, which is the same stack with a layer of HfO₂, less this stack's.", "check_against_measurements": "This method missed its check: for six elements, differences between mean shifts were 0.32 V off, where 0.25 was allowed and predicting no change gives 0.44. That supports a large change's direction, and not its size. The other quantities are unchecked.", "limits": "There is no silicon channel, gate metal or fixed charge, and the layer was put at the interface by hand. The potentials have no explicit long-range electrostatics. PET-MAD's energies favour large dipoles more than r²SCAN's do, so it probably exaggerates differences between layers. The slab's free faces can set its gap. The melt's height is fixed by an assumed volume for each oxide, which the added thickness mostly repeats.", "note": "This is one small glass. Its step scatters from glass to glass by 0.6 to 1.2 V, depending on the layer, so only the mean of many is a prediction. A state's shares are as the DFT code divides it among the atoms, and another division would give other shares.", "zero_of_the_shifts": "The blank only adds HfO₂ to HfO₂, which should shift nothing, yet its vacuum step lies 0.26 ± 0.05 V from that of the stack with no layer, for an unknown cause. So the zero of these shifts is unsure by about that much, and those from the blank were mostly more negative than the measured ones. This layer's mean shift is negative from the blank and positive from the stack with no layer, so the calculation doesn't show which way it moves a threshold.", "threshold_shift_of_all_cells_V": {"mean": -0.148, "standard_error": 0.067, "cells": 127, "mean_from_the_stack_with_no_layer": 0.116}, "r2SCAN": {"vacuum_step_hafnia_less_silica_eV": -2.408, "slab_gap_eV": 3.424, "highest_filled_state_shares": {"O": 0.94, "Si": 0.04, "Hf": 0.0, "Ta": 0.0, "Mg": 0.02}, "lowest_empty_state_shares": {"O": 0.36, "Si": 0.01, "Hf": 0.04, "Ta": 0.59, "Mg": 0.0}, "threshold_shift_V": 0.513, "largest_force_left_eV_per_angstrom": 0.083, "dopants": {"Mg": {"effective_coordination_number": 3.51, "oxygen_bond_angstrom": 1.992, "share_of_its_oxygens_on_Si": 0.62, "share_of_its_oxygens_on_Hf": 0.38}, "Ta": {"effective_coordination_number": 4.64, "oxygen_bond_angstrom": 1.919, "share_of_its_oxygens_on_Si": 0.33, "share_of_its_oxygens_on_Hf": 0.38}}, "Si_O_Si_bridges": 43, "oxygens_on_one_Si": 10, "O_O_bonds": 0}, "structure_from_the_learned_potentials": {"cell_angstrom": [10.5, 10.5, 29.0], "elements": "O O O O Si Si O Si Si Si Si O O Si O O O O Si O O O Si O O O Si Si O Si Si Si Si O O O O Si O O O Si O Si O O O O Si O O O O O O Si Si O Si O O O O O Si O O O O Si O O Hf O O O O O O O O O O O O O O Hf O Hf O Hf O O Hf O O O O O Hf Hf O Hf O O O O O Hf O Hf Hf Hf O Hf O Hf O Hf O O O O O O Hf Hf Hf O Hf O O O Hf Hf Hf O O O O Hf Hf O O O O Ta O O O O Ta Ta Ta O O O Ta Mg Ta O O O O O O Mg O", "tags": "1110011010111111010010010010010001010111011110111000001101001110101001011121111211222112221122121211212122222221122212121212111222121121211211121111111111111111111111111", "positions_angstrom": [[1.303, 2.462, 9.13], [1.521, 4.353, 14.037], [1.554, 3.93, 11.13], [1.158, 9.436, 7.138], [10.282, 9.322, 7.944], [6.884, 5.579, 12.196], [3.331, 7.845, 12.986], [3.871, 9.848, 6.452], [9.863, 1.198, 12.961], [7.702, 5.45, 6.404], [3.942, 0.158, 9.373], [4.329, 6.925, 10.734], [9.911, 10.474, 11.925], [9.696, 6.882, 12.688], [2.865, 10.299, 13.725], [8.98, 2.375, 12.283], [6.388, 6.367, 6.204], [7.792, 8.951, 13.969], [8.786, 3.986, 8.797], [4.925, 8.612, 6.282], [10.224, 4.603, 9.215], [4.45, 1.598, 8.774], [5.206, 7.167, 6.965], [7.747, 9.655, 10.705], [5.641, 7.363, 8.53], [8.546, 9.056, 5.364], [4.13, 6.634, 12.297], [4.771, 2.083, 7.26], [7.656, 3.997, 5.669], [1.232, 4.003, 9.419], [1.164, 9.407, 5.526], [3.706, 4.853, 7.86], [9.131, 0.048, 5.767], [4.842, 4.93, 9.042], [3.899, 6.18, 6.925], [8.004, 3.474, 10.11], [9.299, 10.493, 7.397], [7.609, 2.748, 11.477], [4.642, 8.711, 15.054], [5.59, 6.242, 12.951], [9.624, 7.906, 7.484], [9.318, 9.379, 10.886], [2.066, 8.346, 15.325], [6.336, 10.356, 11.158], [5.321, 10.01, 9.973], [0.422, 7.996, 5.118], [3.175, 5.357, 12.525], [6.728, 5.94, 10.624], [5.424, 6.293, 9.71], [3.931, 3.467, 7.028], [6.352, 2.299, 7.128], [4.395, 0.877, 6.217], [0.125, 0.099, 5.06], [2.744, 9.601, 5.267], [10.148, 7.538, 14.107], [3.223, 8.832, 14.237], [9.46, 7.758, 5.848], [9.563, 7.928, 11.498], [7.792, 2.586, 6.474], [8.871, 6.288, 5.628], [6.808, 3.902, 12.41], [6.672, 1.476, 11.263], [8.286, 6.081, 12.785], [8.246, 1.367, 5.485], [2.143, 1.199, 14.093], [8.867, 2.793, 7.686], [9.391, 0.958, 14.481], [2.251, 5.004, 8.559], [7.91, 5.144, 8.009], [1.618, 4.869, 12.483], [3.472, 9.816, 8.04], [10.245, 9.467, 9.554], [2.098, 2.572, 18.55], [5.781, 6.113, 20.117], [1.508, 9.528, 23.937], [5.878, 7.595, 18.011], [8.704, 0.739, 18.004], [5.763, 2.53, 20.154], [8.52, 6.023, 20.252], [6.751, 6.03, 23.939], [3.211, 9.486, 20.262], [8.512, 2.472, 20.201], [1.823, 7.778, 22.12], [9.566, 9.533, 23.887], [9.562, 6.037, 23.894], [0.86, 7.798, 17.832], [1.308, 0.885, 15.459], [5.603, 0.78, 23.508], [4.353, 4.287, 21.927], [8.195, 6.034, 22.417], [9.901, 2.774, 16.472], [4.636, 7.765, 19.806], [4.353, 0.78, 21.922], [7.078, 4.282, 22.124], [7.222, 6.078, 18.574], [7.078, 0.782, 22.123], [3.198, 6.129, 20.211], [4.309, 6.04, 23.885], [0.543, 6.16, 19.872], [6.129, 0.868, 18.374], [5.607, 4.282, 23.511], [4.673, 0.778, 19.823], [7.077, 7.782, 22.126], [4.737, 4.303, 19.904], [1.826, 0.78, 22.12], [9.605, 0.782, 21.933], [9.565, 2.532, 23.888], [6.752, 9.532, 23.939], [1.823, 4.284, 22.114], [2.941, 9.53, 22.403], [4.31, 9.533, 23.876], [9.842, 0.756, 19.76], [2.063, 9.551, 18.594], [0.36, 0.78, 23.514], [9.604, 4.284, 21.934], [5.602, 7.781, 23.512], [6.529, 1.323, 14.308], [0.361, 4.281, 23.515], [3.371, 4.287, 18.498], [0.358, 7.779, 23.518], [3.314, 7.88, 18.189], [1.507, 6.027, 23.938], [8.494, 9.623, 20.206], [1.508, 2.534, 23.931], [8.318, 4.034, 14.591], [3.241, 2.47, 20.267], [7.181, 2.546, 18.625], [2.943, 6.032, 22.406], [8.193, 9.532, 22.416], [4.31, 2.532, 23.876], [10.022, 4.308, 19.836], [6.752, 2.531, 23.935], [5.753, 9.45, 19.849], [3.264, 0.718, 18.335], [8.195, 2.531, 22.414], [9.814, 7.805, 19.8], [2.942, 2.533, 22.401], [0.531, 2.462, 19.946], [6.159, 4.303, 18.443], [9.605, 7.779, 21.933], [7.554, 5.726, 16.555], [2.106, 5.948, 18.459], [7.158, 9.523, 18.274], [4.352, 7.78, 21.924], [10.308, 5.939, 16.199], [3.099, 5.763, 16.274], [5.731, 9.9, 12.581], [0.302, 7.832, 15.86], [0.424, 5.915, 12.269], [2.466, 3.008, 16.541], [3.215, 2.365, 14.111], [6.773, 9.725, 16.366], [6.385, 9.819, 14.47], [3.056, 4.073, 15.23], [10.093, 0.928, 16.309], [9.914, 9.395, 16.227], [8.464, 7.819, 18.333], [7.172, 2.82, 16.545], [8.998, 4.591, 16.295], [1.657, 1.65, 10.823], [6.655, 3.091, 14.821], [8.71, 4.309, 18.288], [0.766, 0.738, 18.017], [2.863, 0.286, 10.512], [0.992, 1.583, 12.924], [5.023, 4.024, 15.01], [0.537, 9.499, 19.904], [4.428, 7.356, 16.571], [0.907, 4.303, 18.305]]}, "structure_after_r2SCAN": {"cell_angstrom": [10.5, 10.5, 29.0], "elements": "O O O O Si Si O Si Si Si Si O O Si O O O O Si O O O Si O O O Si Si O Si Si Si Si O O O O Si O O O Si O Si O O O O Si O O O O O O Si Si O Si O O O O O Si O O O O Si O O Hf O O O O O O O O O O O O O O Hf O Hf O Hf O O Hf O O O O O Hf Hf O Hf O O O O O Hf O Hf Hf Hf O Hf O Hf O Hf O O O O O O Hf Hf Hf O Hf O O O Hf Hf Hf O O O O Hf Hf O O O O Ta O O O O Ta Ta Ta O O O Ta Mg Ta O O O O O O Mg O", "tags": "1110011010111111010010010010010001010111011110111000001101001110101001011121111211222112221122121211212122222221122212121212111222121121211211121111111111111111111111111", "positions_angstrom": [[1.31, 2.455, 9.065], [1.555, 4.227, 13.975], [1.673, 3.903, 11.076], [1.158, 9.436, 7.138], [10.282, 9.322, 7.944], [6.993, 5.535, 12.134], [3.44, 7.753, 12.952], [3.871, 9.848, 6.452], [9.997, 1.159, 12.846], [7.702, 5.45, 6.404], [3.995, 0.135, 9.353], [4.359, 6.804, 10.733], [9.945, 10.338, 11.966], [9.812, 6.84, 12.595], [3.057, 10.282, 13.53], [9.102, 2.304, 12.128], [6.388, 6.367, 6.204], [7.968, 8.95, 13.763], [8.786, 3.986, 8.797], [4.925, 8.612, 6.282], [10.222, 4.576, 9.261], [4.45, 1.598, 8.774], [5.206, 7.167, 6.965], [7.811, 9.581, 10.646], [5.641, 7.363, 8.53], [8.546, 9.056, 5.364], [4.233, 6.531, 12.298], [4.771, 2.083, 7.26], [7.656, 3.997, 5.669], [1.243, 3.988, 9.386], [1.164, 9.407, 5.526], [3.706, 4.853, 7.86], [9.131, 0.048, 5.767], [4.874, 4.898, 9.012], [3.899, 6.18, 6.925], [7.979, 3.468, 10.074], [9.299, 10.493, 7.397], [7.688, 2.68, 11.414], [4.824, 8.728, 14.916], [5.71, 6.179, 12.926], [9.624, 7.906, 7.484], [9.379, 9.316, 10.852], [2.232, 8.404, 15.207], [6.41, 10.305, 11.066], [5.403, 9.983, 9.874], [0.422, 7.996, 5.118], [3.296, 5.24, 12.632], [6.785, 5.905, 10.578], [5.467, 6.252, 9.677], [3.931, 3.467, 7.028], [6.352, 2.299, 7.128], [4.395, 0.877, 6.217], [0.125, 0.099, 5.06], [2.744, 9.601, 5.267], [10.273, 7.533, 13.995], [3.397, 8.841, 14.114], [9.46, 7.758, 5.848], [9.654, 7.834, 11.37], [7.792, 2.586, 6.474], [8.871, 6.288, 5.628], [6.931, 3.848, 12.386], [6.749, 1.419, 11.202], [8.403, 6.033, 12.701], [8.246, 1.367, 5.485], [2.333, 1.186, 13.869], [8.867, 2.793, 7.686], [9.562, 1.01, 14.388], [2.251, 5.004, 8.559], [7.91, 5.144, 8.009], [1.703, 4.794, 12.451], [3.472, 9.816, 8.04], [10.306, 9.492, 9.542], [2.421, 2.582, 18.327], [6.119, 6.127, 19.906], [1.878, 9.546, 23.705], [6.183, 7.585, 17.795], [9.018, 0.773, 17.811], [6.1, 2.549, 19.938], [8.868, 6.04, 20.025], [7.121, 6.048, 23.708], [3.555, 9.495, 20.029], [8.859, 2.492, 19.99], [2.193, 7.796, 21.889], [9.936, 9.551, 23.656], [9.932, 6.055, 23.663], [1.109, 7.818, 17.689], [1.55, 0.895, 15.264], [5.973, 0.798, 23.277], [4.723, 4.305, 21.695], [8.565, 6.051, 22.186], [10.231, 2.803, 16.331], [4.958, 7.766, 19.568], [4.723, 0.798, 21.69], [7.448, 4.3, 21.892], [7.544, 6.08, 18.358], [7.448, 0.799, 21.892], [3.538, 6.141, 19.979], [4.679, 6.058, 23.654], [0.882, 6.156, 19.668], [6.468, 0.879, 18.171], [5.977, 4.3, 23.28], [5.013, 0.794, 19.588], [7.447, 7.8, 21.895], [5.054, 4.318, 19.663], [2.196, 0.798, 21.888], [9.975, 0.8, 21.702], [9.935, 2.549, 23.657], [7.122, 9.55, 23.708], [2.193, 4.302, 21.883], [3.311, 9.547, 22.172], [4.68, 9.551, 23.645], [10.191, 0.766, 19.552], [2.388, 9.562, 18.376], [0.73, 0.798, 23.283], [9.974, 4.302, 21.703], [5.972, 7.799, 23.281], [6.743, 1.302, 14.15], [0.731, 4.298, 23.284], [3.681, 4.31, 18.26], [0.728, 7.797, 23.287], [3.61, 7.875, 17.952], [1.877, 6.044, 23.706], [8.844, 9.634, 19.979], [1.878, 2.552, 23.7], [8.609, 3.992, 14.397], [3.592, 2.499, 20.032], [7.509, 2.569, 18.424], [3.313, 6.049, 22.175], [8.563, 9.55, 22.184], [4.68, 2.55, 23.644], [10.351, 4.314, 19.606], [7.122, 2.549, 23.704], [6.087, 9.451, 19.631], [3.594, 0.726, 18.115], [8.565, 2.549, 22.183], [10.167, 7.813, 19.552], [3.312, 2.551, 22.17], [0.876, 2.473, 19.735], [6.467, 4.317, 18.221], [9.975, 7.796, 21.702], [7.853, 5.73, 16.337], [2.405, 5.953, 18.236], [7.472, 9.52, 18.073], [4.722, 7.798, 21.692], [10.602, 5.93, 16.064], [3.363, 5.754, 16.016], [5.8, 9.845, 12.488], [0.488, 7.845, 15.721], [0.558, 5.883, 12.209], [2.787, 2.991, 16.32], [3.389, 2.372, 13.816], [6.996, 9.717, 16.19], [6.574, 9.807, 14.311], [3.276, 4.058, 14.977], [10.357, 0.956, 16.156], [10.134, 9.428, 16.09], [8.782, 7.824, 18.108], [7.489, 2.833, 16.351], [9.285, 4.569, 16.077], [1.811, 1.682, 10.722], [6.908, 3.076, 14.63], [9.008, 4.321, 18.084], [1.087, 0.744, 17.827], [2.963, 0.257, 10.534], [1.123, 1.523, 12.741], [5.263, 3.95, 14.847], [0.887, 9.517, 19.71], [4.733, 7.318, 16.36], [1.223, 4.304, 18.09]]}, "run_times": ["melt and quench of 2 cells with the learned potential PET-MAD, 64 runs (169 atoms): 2,224 to 4,476 s each on 4 vCPUs (AMD EPYC, Intel Xeon).", "r²SCAN relaxation, 128 runs (169 atoms): 119 to 1,225 s each on 16 vCPUs (AMD EPYC, Intel Xeon).", "HSE06 single point, 4 runs (169 atoms): 440 to 830 s each on 16 vCPUs (AMD EPYC, Intel Xeon)."]}